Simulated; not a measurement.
{"formula": "SiC", "space_group": "P6_3mc", "property": "point defect", "of": {"defect": "interstitial Al"}, "method": {"name": "HSE06 supercell at one k-point, with the atoms relaxed from where r²SCAN left them after a search in PBEsol, and corrected for its size, with r²SCAN's changes of energy in a larger supercell of 184 atoms", "program": "VASP 6.6.1, with our DFT code for the band gap and the permittivities, and pydefect 0.10.1 for the correction", "known_error": "This sort of defect wasn't checked systematically, but donors' levels deeper than 0.1 eV were 0.3 eV from measured ones on average, and anion vacancies' 0.5 eV; those tests had no larger supercell and no relaxation in the hybrid. This method failed a later check on impurities of many sorts, though it would have passed without the cases in Ge. It missed 11 of 52 measured levels, and we allowed at most a fifth. With each missed one put at a band edge, it was off by 17% of the gap on average, and a guess of mid-gap by 24%. That leaves out 54 more, which it hadn't settled or hadn't been run for. Of the 33 in hosts other than Ge it missed 2, and was off by 9%, against that guess's 24%."}, "notes": ["Charges from +3 to +1 were calculated, in a supercell of 96 atoms whose images lie 10.1 Å apart. There, at one mean-value k-point, away from Γ, VASP relaxed 15 defect structures with PBEsol, and then, with r²SCAN, the best at each charge that the defect held. A relaxation stops, often at its first step in the second functional, once it is predicted to gain under 4 meV more in the first or 8 meV in the second, and that gain is counted. One that runs out of steps may have up to 50 meV left. The size correction (after Kumagai and Oba) uses a static permittivity of 9.8 to 10.4 by axis.", "Each charge's spin was chosen at a k-point that splits degenerate levels, and in PBEsol unless another came close there, so a higher one may be the true one. Only its likeliest places were calculated, so a lower one may have been missed. Only the nearest neighbours are listed, so longer bonds may be left out.", "The remaining notes are on the crystal's structure and ground state.", "A crystal with this formula and space group has been made, but this one began from another, predicted structure, and needn't have the same arrangement of atoms.", "The gap in r²SCAN is typically 20 to 30% too narrow, by our tests."], "caution": "Some of these results are doubtful; see the notes after them.", "values": {"host_band_gap_eV": 3.14, "stable_charges": [3, 2, 1, 0], "further_charges_may_be_stable": true, "transition_levels": [{"charges": "+3/+2", "above_valence_band_eV": null, "below_conduction_band_eV": null}, {"charges": "+2/+1", "above_valence_band_eV": null, "below_conduction_band_eV": null}, {"charges": "+1/0", "above_valence_band_eV": 3.09, "below_conduction_band_eV": 0.05, "kind": "shallow donor"}]}, "structure": {"cell": {"a": 3.078, "c": 10.076}, "sites": [["Si", "2a", 0, 0, 0], ["Si", "2b", "1/3", "2/3", 0.2501], ["C", "2a", 0, 0, 0.1874], ["C", "2b", "1/3", "2/3", 0.4381]], "relaxed_in": "r²SCAN", "starting_structure": "a calculated one from the Alexandria database"}, "ground_state": {"method": "r²SCAN", "program": "our DFT code", "energy_above_hull_meV_per_atom": 0, "magnetic_order": "none"}, "notes_on_the_results": {"notes": ["VASP then relaxed the perfect cell and three of the defect's structures in HSE06, on the same lattice. The perfect cell's atoms hardly moved. The valence-band top is the perfect cell's highest level, moved by r²SCAN's step from its k-point to the true top, and the gap of 3.1 eV is HSE06's by our DFT code.", "A carrier is widely spread in the hybrid. In so small a cell its exchange with itself and the size correction then make its level too deep, so that isn't settled.", "With r²SCAN, VASP also relaxed the states that are stable or nearly so in a larger supercell, of 184 atoms whose images lie 13.0 Å apart, and corrected them likewise. That changed their energies by −0.09 eV at +3, +0.02 eV at +2 and +0.06 eV at +1. HSE06 wasn't run in that cell, and its energies at those charges are given the same changes. A still larger cell might move a level by up to as much again, either way.", "As the Fermi level rises through the gap, the defect's charge goes from +3 to +2, then +1, then 0. (+3/+2) isn't settled, and came out 2.29 eV above the valence-band top and 0.85 eV below the conduction-band bottom. (+2/+1) isn't settled, and came out 2.65 eV above the valence-band top and 0.50 eV below the conduction-band bottom. (+1/0) is shallow: no supercell had that charge, and a hydrogen-like model with a calculated band mass of 0.35 free-electron masses binds it by roughly 0.049 eV. No negative state was found to be stable in the gap.", "Counting from the valence-band top, the study from r²SCAN's energies, in the same gap, has (+3/+2) at 2.40 eV; (+2/+1) at 2.76 eV; (+1/0) shallow, about 0.049 eV from the conduction-band bottom by a hydrogen-like model.", "At a charge of +3, it has 4 C at 1.89 Å. At a charge of +2, with one unpaired electron, it has 4 C at 1.89 Å. At a charge of +1, it has 4 C at 1.89 Å.", "The defect's own relaxation in HSE06 gained 0.00 eV at +3, 0.00 eV at +2 and 0.01 eV at +1. At a charge of +2 and +1 a carrier has a wide orbital, which in so small a cell gains up to 0.13 eV too much by exchange with itself, so it may be bound that much less.", "The following capture's numbers are only for information, and aren't settled, since its level isn't. At a charge of +2 the defect can capture a hole from the valence-band top, which frees 2.29 eV. The atoms then move, by 0.3 amu^½ Å in mass-weighted distance, and give 0.14 eV to phonons, so the emission peaks at 2.16 eV. Of that relaxation, 0.09 eV is the correction for the cell's size, mostly for the ions' polarisation beyond it. The motion and its forces are only those within the cell. They relax too little within the cell for the phonons' energy to be told from noise, but by a classical estimate the band is 0.20 eV wide at half its height at 300 K. As it came, that energy is 92 meV, for a Huang–Rhys factor of 1.5, which is only for information. The two states' parabolas cross 8.6 eV up, which is the classical barrier to capture without light. Any error in HSE06's gap passes into these energies.", "No run was made at a charge of 0, so a deeper state there isn't ruled out. No run was made at a negative charge, since the search stops where PBEsol shows no level of the defect's own for more electrons, so such a state isn't ruled out.", "A shallow level's depth isn't the hybrid's own, since the model takes its mass and permittivity from the study in r²SCAN. HSE06 often makes so wide a gap too narrow, by a few tenths of an eV or, in the widest, by over 2 eV, so levels may lie further from one edge or both than is given, and one just inside the true gap may be missed.", "The functionals r²SCAN and HSE06 agree that this defect can turn positive (a donor level), and that it is stable at a charge of +3, +2, +1 and 0. A level counts here however deep it is, and needn't dope the crystal. Further charges may be stable in each. The one level that can be compared is (+1/0): r²SCAN and HSE06 make it shallow by the same hydrogen-like model, and differ by under 1% of the gap. Levels that aren't settled in HSE06 are left out of this comparison, and the functionals may differ more on those. These results aren't independent: the hybrid starts from r²SCAN's structures and spins and tries no other charge, and r²SCAN takes HSE06's band edges. The defect wasn't calculated in DD-RSH-CAM.", "Across a series of dopants between the atoms in this crystal, r²SCAN, HSE06 and DD-RSH-CAM mostly agree on the trend of the levels that all three give as values. Among 19 dopants, 210 pairs of those levels have the same charges and lie at least 5% of the gap apart in some functional, and all three put 181 of these pairs in the same order. That leaves out any level that one of them doesn't settle, on which they may agree less. On whether a dopant can turn positive, negative, both or neither anywhere in the gap, they agree for 19 of the 19 whose stable charges all three give."]}, "run_times": {"this_property": ["Our DFT code, r²SCAN single point (8 atoms, 192 k-points): 10 s on 4 vCPUs (Intel Xeon).", "Our DFT code, HSE06 single point with band energies (8 atoms, 192 k-points, bands at 2 k-points): 10 s on 16 vCPUs (Intel Xeon).", "Our DFT code, r²SCAN single point with band energies (8 atoms, 300 k-points, bands at 4 k-points): 7 s on 4 vCPUs (Intel Xeon).", "Our DFT code, r²SCAN DFPT Γ-point phonons, permittivity and Born charges with their ground state (8 atoms, 192 k-points, further k-points of its own for the field's response): 13 s on 16 vCPUs (Intel Xeon).", "pydefect, finite-size charge corrections, 26 runs: 1 to 3 s each on 4 vCPUs (AMD EPYC), summing to 51 s.", "Its runs, timed or not, include those on the perfect crystal, and the semilocal search for the defect's structures."]}}